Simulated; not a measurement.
{"formula": "AlVF6", "space_group": "R-3", "property": "magnetocrystalline anisotropy and orbital moments", "method": {"name": "r²SCAN with spin–orbit coupling, in the projected form, by second variation", "program": "dft", "known_error": "Our tests hardly cover such a crystal, and so don't give its error. r²SCAN has no unique form for spins that can tilt. On 60 random magnets with small cells, in the DFT code but with older PAW data and coarser k-meshes, the spin–orbit part in its multicollinear form, which we trust less, differed from the projected form's by a median of 21%, and had the other sign for 6. In the projected form, second variation came within 10% of self-consistent runs for 56 of the 58 of those that had both."}, "notes": ["These values belong to the calculated collinear order, which may well not be the real one, and another order would have others.", "The anisotropy is for 0 K, and includes the dipolar energy. We haven't tested the orbital moments against measurements.", "The remaining notes are on the crystal's structure and ground state.", "In our tests on five chlorides and bromides, the gap in r²SCAN with a U was up to 1.5 eV too narrow. We have tested no fluoride, whose gap may be several eV too narrow.", "r²SCAN+U can choose the wrong magnetic order, or give one to a crystal that really has none."], "caution": "Some of these results are doubtful; see the notes after them.", "structure": {"cell": {"a": 4.979, "c": 12.985}, "sites": [["Al", "3a", 0, 0, 0], ["V", "3b", 0, 0, 0.5], ["F", "18f", 0.0134, 0.4019, 0.7468]], "relaxed_in": "r²SCAN+U (U = 1 eV on V)", "starting_structure": "a calculated one from the Alexandria database"}, "values": {"anisotropy_constant_MJ_per_m3": -0.26, "anisotropy_energy_meV_per_magnetic_atom": -0.15, "easy_plane_at_right_angles_to": "c", "direction_is_clear_of_the_known_error": null, "field_that_turns_it_out_of_the_plane_T": 2.6, "spin_magnetisation_T": 0.25, "orbital_moments_μB": {"spins along c": {"V": -0.026}, "spins along a": {"V": -0.038}}}, "ground_state": {"method": "r²SCAN+U", "program": "dft", "energy_above_hull_meV_per_atom": 5, "magnetic_order": "ferromagnetic", "kind_of_order_is_decided_in_this_method": false}, "notes_on_the_results": {"notes": ["These values may be far off, even in sign, since it is an insulator whose V has 2 of one spin's d orbitals, and none of the other's, over 80% full.", "Spin–orbit coupling is added to the collinear state by second variation. In r²SCAN the spin moments within atomic spheres are V 1.55 μB. This calculation leaves out the U, so its moments and gap differ from the ground state's. Without spin–orbit coupling, and on a rough k-mesh, the gap is about 1.2 eV.", "The spins come out lying in the plane at right angles to c. Along c they cost 0.149 meV per magnetic atom more, so K = −0.256 MJ/m³. In our tests on insulators semilocal functionals have missed by as much as this K, so which direction is easiest is in some doubt.", "In meV per magnetic atom, the energy along a less that along c is made of −0.147 from spin–orbit coupling in second variation and −0.001 from the dipolar fields between the atoms (without a sample's shape). Half the change in each element's spin–orbit energy is Al +0.000, V −0.130, F −0.016. That splits what two elements cause together equally between them, and would add up to the first part if second order were exact.", "Orbital moments are means over a site's atoms, projected on orthogonalised (Löwdin) atomic orbitals, in second variation, and positive where parallel to the atom's spin.", "As a magnet it has no easy axis, and so no magnetic hardness.", "The dipolar part is summed over the spin density of the run without spin–orbit coupling. It leaves out each atom's field on itself, taking an atom to be all the points that lie nearest to it. With touching spheres as the atoms, it would be −0.005 meV per magnetic atom, in place of −0.001.", "In its projected form, r²SCAN sees the spin density only along the direction that is being tested, so a tilt of the spins away from that direction has no exchange field.", "The finest k-mesh has 800 points, with a smearing of 0.05 eV. The directions are compared by their free energies at that smearing. The PAW data and the cutoff, of 627 eV, are the defaults of the DFT code.", "The remaining notes are on the crystal's structure and ground state.", "The magnetic order is undecided, since the lowest states are too close to rank with confidence.", "The gap depends on the order: in r²SCAN+U and on the same k-points, another state, with opposed spins and no net moment, has a gap that is 0.05 eV wider."]}, "run_times": {"this_property": ["r²SCAN single point (8 atoms, 100 k-points, spin-polarised): 7 s on 4 vCPUs (Intel Xeon).", "NumPy and SciPy, dipolar sum over the spin density: 4 s on 4 vCPUs (Intel Xeon).", "r²SCAN single point with force-theorem magnetic anisotropy, continued from the converged state (8 atoms, 100 k-points, 800-point k-mesh for the non-self-consistent bands, spin-polarised): 51 s on 4 vCPUs (Intel Xeon).", "Together these used 4.1 vCPU-minutes."]}}